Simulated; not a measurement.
{"formula": "HfPd5Ag2", "space_group": "I4/mmm", "property": "relaxed structure and formation energy", "method": {"name": "r²SCAN", "program": "dft", "known_error": "On alloys and other crystals with few anions or none in our tests, it missed measured formation enthalpies by 0.05 eV per atom and volumes by 1.5% on average. Its competing phases and elements may have used any of our builds. Put on one zero, their energies agreed within 0.13 meV per atom in nine of ten, but about one magnetic run in fifty ended in another state."}, "notes": ["A learned potential took the relaxation's first steps, and DFT finished it. No distortion of lower symmetry was looked for, except any that an order of spins or orbitals brings, so the crystal may be unstable against one.", "The values with spin–orbit coupling rest on a further run, with no atom moved. All the others leave it out.", "The hull is built from a list of measured and predicted phases of these elements, in the same method. Most of those were relaxed by a learned potential and then loosely by DFT, which in a few left the potential's cell as it was.", "In our tests the cohesive energies of 22 transition metals missed by 0.4 eV per atom on average, and a compound carries its elements' errors in proportion.", "The states at the Fermi level are averaged over about 0.1 eV.", "A label such as Pd1 counts that element's sites, in the structure's order.", "The formation energy is relative to hcp Hf, fcc Pd (ferromagnetic in r²SCAN, unlike the real metal; the moments lower that metal by about 10 meV per Pd atom) and fcc Ag.", "Our list of phases has no other structure of this formula, so none was compared."], "structure": {"cell": {"a": 4.06, "c": 15.486}, "sites": [["Hf", "2a", 0, 0, 0], ["Pd", "2b", 0, 0, 0.5], ["Pd", "8g", 0, 0.5, 0.1217], ["Ag", "4e", 0, 0, 0.2515]], "relaxed_in": "r²SCAN", "before_relaxation": {"source": "a calculated one from the Alexandria database", "space_group": "I4/mmm", "cell": {"a": 4.092, "c": 15.679}, "sites": [["Hf", "2a", 0, 0, 0], ["Pd", "2b", 0, 0, 0.5], ["Pd", "8g", 0, 0.5, 0.1212], ["Ag", "4e", 0, 0, 0.2513]]}}, "values": {"formation_energy_eV_per_atom": -0.492, "energy_above_hull_meV_per_atom": 0, "cohesive_energy_eV_per_atom": 4.57, "band_gap_eV": 0.0, "states_at_fermi_level_per_eV_per_atom": 0.32, "unenhanced_sommerfeld_coefficient_mJ_per_K2_per_mol_of_atoms": 0.76, "density_g_per_cm3": 12.05, "volume_Å3_per_atom": 15.95, "magnetic_order": "none", "formation_energy_with_spin_orbit_eV_per_atom": -0.491, "band_gap_with_spin_orbit_eV": 0.0, "states_at_fermi_level_with_spin_orbit_per_eV_per_atom": 0.32, "dimensions_of_bonding": 3, "is_polar": false, "nearest_neighbours_Å": {"Hf–Pd": 2.77, "Pd–Pd": 2.77, "Pd–Ag": 2.82}, "neighbours": {"Hf": "12 Pd (8 at 2.77 and 4 at 2.87 Å) [cuboctahedron]", "Pd1": "8 Pd at 2.77 Å and 4 Hf at 2.87 Å [cuboctahedron]", "Pd2": "2 Hf at 2.77 Å, 6 Pd (2 at 2.77 and 4 at 2.87 Å) and 4 Ag (2 at 2.82 and 2 at 2.86 Å) [cuboctahedron]", "Ag": "8 Pd (4 at 2.82 and 4 at 2.86 Å) and 4 Ag at 2.87 Å [cuboctahedron]"}, "shortest_distances_of_other_pairs_Å": {"Hf–Ag": 3.89}, "lowest_mixture_of_other_formulas": [{"formula": "Hf3Pd12Ag", "space_group": "P4/mmm", "share_of_atoms": 0.4, "formation_energy_eV_per_atom": -0.695, "structure_is_by_analogy": true}, {"formula": "PdAg3", "space_group": "P4/mmm", "share_of_atoms": 0.3, "formation_energy_eV_per_atom": -0.075, "structure_is_by_analogy": true}, {"formula": "HfPd5", "space_group": "Cmmm", "share_of_atoms": 0.3, "formation_energy_eV_per_atom": -0.64, "structure_is_from": "the Materials Project"}], "energy_above_that_mixture_meV_per_atom": 0}, "notes_on_the_results": {"notes": ["The relaxed crystal is itself among the listed phases, one from Alexandria.", "No lower state came from starting with parallel spins."]}, "run_times": {"relaxation_and_ground_state": ["The learned potential PET-MAD, first guess at the structure, which DFT may not use (8 atoms): 9 s on 4 vCPUs (AMD EPYC).", "r²SCAN single point, 5 runs (8 atoms): from 9 s (243 k-points, light settings) to 18 s (800 k-points) on 4 vCPUs (AMD EPYC), summing to 61 s.", "r²SCAN relaxation (8 atoms, 400 k-points, 6 steps): 31 s on 4 vCPUs (AMD EPYC).", "r²SCAN single point with band energies (8 atoms, 400 k-points, bands at 172 k-points): 31 s on 4 vCPUs (AMD EPYC).", "r²SCAN single point with density of states (8 atoms, 147 k-points, 1,176-point k-mesh for the density of states): 20 s on 4 vCPUs (AMD EPYC).", "r²SCAN+SOC single point with density of states (8 atoms, 147 k-points, 1,176-point k-mesh for the density of states): 18 s on 16 vCPUs (AMD EPYC).", "Together these used 15 vCPU-minutes."]}}